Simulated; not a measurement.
{"formula": "AcNiIrO6", "space_group": "P312", "property": "effective masses", "method": {"name": "r²SCAN+U without spin–orbit coupling or phonons, as the bare bands' conductivity masses, averaged over each edge's carriers at 300 K", "program": "The DFT code and BoltzTraP2 26.3.1"}, "notes": ["A carrier's mass is the harmonic mean over directions.", "The distance to the next band is the least at one k-point, among the states within 0.1 eV of the edge.", "The masses are averaged over magnetic domains.", "Spin–orbit coupling on its heavy atoms can change the masses markedly.", "The moments are held in their order, which a real crystal may have lost at 300 K. Another order, even of nearly the same energy, can halve or double a heavy mass.", "These masses can depend strongly on the U, and with the same U two codes differed by a quarter in one of our tests. Real carriers in such a crystal may hop as small polarons, which are left out.", "The remaining notes are on the crystal's structure and ground state.", "With spin–orbit coupling a gap in r²SCAN+U is usually too narrow, so it needn't be nearer the real one than the gap without.", "The magnetic orders were compared without spin–orbit coupling, which is strong on Ir, and can change which is lowest.", "r²SCAN+U can choose the wrong magnetic order, or give one to a crystal that really has none."], "caution": "Some of these results are doubtful; see the notes after them.", "structure": {"cell": {"a": 5.133, "c": 5.365}, "sites": [["Ni", "1a", 0, 0, 0], ["Ac", "1d", "1/3", "2/3", 0.5], ["Ir", "1e", "2/3", "1/3", 0], ["O", "6l", 0.3381, 0.0438, 0.7995]], "relaxed_in": "r²SCAN+U (U = 2.4 eV on Ni)", "starting_structure": "a calculated one from the Alexandria database"}, "values": {"electron_mass_mₑ": 2.6, "electron_masses_by_direction_mₑ": {"in the ab plane": 3.3, "along c": 1.9}, "electron_density_of_states_mass_mₑ": 3.3, "effective_density_of_conduction_states_at_300_K_per_cm3": 1.5e+20, "distance_to_the_next_conduction_band_of_its_spin_eV": 0.16, "hole_mass_mₑ": 7.8, "hole_masses_by_direction_mₑ": {"in the ab plane": 13, "along c": 4.3}, "hole_density_of_states_mass_mₑ": 9.0, "effective_density_of_valence_states_at_300_K_per_cm3": 6.8e+20, "distance_to_the_next_valence_band_of_its_spin_eV": 0.02}, "ground_state": {"method": "r²SCAN+U", "program": "dft", "energy_above_hull_meV_per_atom": 31, "magnetic_order": "antiferromagnetic", "kind_of_order_is_decided_in_this_method": false}, "notes_on_the_results": {"notes": ["The gap of these bands, 0.57 eV, is well under HSE06's, 1.75, but HSE06 can overstate the gaps of such compounds, so either may be the nearer.", "The real crystal may be a metal, without these band edges.", "The magnetic cell is twice as large as the crystal's primitive cell. That folds the bands, so the next band can be the same one, brought from another wavevector.", "The remaining notes are on the crystal's structure and ground state.", "The magnetic order is undecided, since the states that were compared may fill their orbitals differently.", "In its magnetic order, a distortion strains the crystal by up to 2.0% and shifts atoms by up to 0.09 Å, which is averaged out in the structure that is given.", "The crystal has moments on Ir, which has no U, and in our tests on such compounds the gap in r²SCAN+U was typically a third of HSE06's."], "on_the_method": {"known_error": "We have no test on magnets or on bands as narrow as its holes', whose masses depend strongly on the functional and the U, and whose real carriers often hop as small polarons."}}, "run_times": {"this_property": ["r²SCAN+U single point with band energies, 5 runs (18 atoms, 150 k-points, spin-polarised): from 3.0 min (bands at 110 k-points) to 8.2 min (bands at 320 k-points) on 16 vCPUs (Intel Xeon), summing to 30 min.", "BoltzTraP2, band interpolation and Boltzmann transport (18 atoms, 12 bands, 639 irreducible k-points): 17 s on 4 vCPUs (AMD EPYC).", "Together these used 8.0 vCPU-hours."]}}